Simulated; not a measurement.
{"material": "AlN with Yb on 4.17% of the cation sites, stress-free", "wanted": "its permittivity, stiffness and piezoelectric constants", "series": ["AlN with 2 X on cation sites, in a cell of 48 formula units, stress-free: the element X changes", "AlN with n Yb on cation sites, in a cell of 48 formula units, stress-free: the number n changes"], "method": "Plane-wave PAW DFT in our DFT code, at 0 K, in a neutral periodic cell of 48 formula units, Al46Yb2N48, with a smooth cutoff centred at 570 eV (510 in HSE06). Structures were searched with the learned potential PET-MAD, and relaxed on the forces of r²SCAN+rVV10. The cations are in one fixed quasi-random arrangement. The cell's a and c are relaxed, and it keeps its hexagonal shape. The 4f shell of Yb is held in the core. Values in r²SCAN, PBEsol, LDA and HSE06 are each relaxed again in that functional, on its own lattice. Gaps are between the last filled and the first empty level on four k-points that include Γ, after a search for lower electronic states. Optical permittivities and Born charges are by perturbation theory, on k-points that our DFT code refines. The ions' harmonic response, the stiffness and the Berry phases are by finite differences on the k-point (¼, ¼, ¼), and in HSE06 on those four points.", "definitions": "Permittivities are relative and at fixed strain, stiffnesses are at fixed field, and piezoelectric constants are the proper ones. All are those of one domain, with no part from moving walls, hopping defects or a change of phase. Axis 3 is c, from a cation to the anion that it bonds along c, and the tensors are averaged about it. d33f = e33/C33 and e31f = e31 − e33·C13/C33 are a clamped film's, kt² = e33²/(e33² + ε₀·ε33·C33), and the sound speed is the longitudinal one at open circuit. The effective polar frequency is that at which one vibration with all the Born charges' strength would give the ions' part of the permittivity. The shifts are means along axis 3, for a field or a strain along it, and linearity is tested only there. Coordinations are Hoppe's effective ones.", "known_errors": ["Mean errors of r²SCAN+rVV10 against measurements at room temperature, with marks that were set beforehand: undoped wurtzites' stiffness, 5% on 15 values (mark 10%); undoped wurtzites' piezoelectric constants, 17% on 6 values (mark 20%); undoped wurtzites' static permittivity, 8% on 5 values (mark 15%); AlScN's stiffness, 5% on 14 values (mark 10%) and 8% on 6 changes with doping (mark 50%); AlScN's piezoelectric constants e, 10% on 11 values (mark 20%) and 22% on 2 changes with doping (mark 50%); AlScN's piezoelectric constants d, 13% on 7 values (mark 30%); d33 in wurtzite alloys other than AlScN, 57% on 4 values (mark 30%), which misses; their gain in d33, 37% on 6 changes with doping (mark 50%); AlN alloys' coupling, 36% on 7 values (mark 30%) and 65% on 2 changes with doping (mark 50%), which misses; AlN alloys' sound speed, 6% on 5 values (mark 7%) and 20% on 3 changes with doping (mark 50%); AlN alloys' static permittivity, 19% on 8 values (mark 20%); wurtzites' optical permittivity, 12% on 11 values (mark 10%) and 37% on 5 changes with doping (mark 50%), which misses.", "For AlN and its alloys alone, the sizes were off by these amounts: static permittivity −35 to +15% (9 values); constants e −13 to +24% (14 values); constants d −22 to +28% (9 values); coupling −4 to +94% (7 values); stiffness −16 to +14% (19 values); optical permittivity −6 to −3% (3 values).", "Most alloys' measured values are films' or resonators', and laboratories differ by up to about half, so that error may not all be the method's. Strained films, GaN's piezoelectric constants and hosts other than AlN, GaN and ZnO weren't checked against measurements.", "Against denser k-meshes, in three alloys, the semilocal permittivities, stiffnesses and e33 moved by 0.2% at most, and the shears' e by under 2%.", "In 8 polar cells VASP, along our DFT code's patterns of shifts, differed on average by 12.6% in the ions' part of ε33, 1.2% in e33 and 0.3% in C33.", "In 12 nitride alloys, the standard deviation between two or three quasi-random arrangements was 0 to 8% in e33, 1 to 12% in d33f and 0 to 5% in ε33."], "phases": {"wurtzite": {"static_permittivity_33": {"r²SCAN+rVV10": 9.51, "r²SCAN": 9.53, "PBEsol": 10.16, "LDA": 9.9, "HSE06": 9.51}, "static_permittivity_11": {"r²SCAN+rVV10": 8.0, "r²SCAN": 8.02, "PBEsol": 8.5, "LDA": 8.31, "HSE06": 7.96}, "optical_permittivity_33": {"r²SCAN+rVV10": 4.49, "r²SCAN": 4.47, "PBEsol": 4.89, "LDA": 4.79, "HSE06": 4.4}, "optical_permittivity_11": {"r²SCAN+rVV10": 4.31, "r²SCAN": 4.29, "PBEsol": 4.67, "LDA": 4.59, "HSE06": 4.23}, "e33_C_per_m2": {"r²SCAN+rVV10": 1.59, "r²SCAN": 1.54, "PBEsol": 1.66, "LDA": 1.72, "HSE06": 1.61}, "e31_C_per_m2": {"r²SCAN+rVV10": -0.62, "r²SCAN": -0.6, "PBEsol": -0.65, "LDA": -0.68, "HSE06": -0.62}, "e15_C_per_m2": {"r²SCAN+rVV10": -0.33, "r²SCAN": -0.31, "PBEsol": -0.35, "LDA": -0.37, "HSE06": -0.33}, "d33_pm_per_V": {"r²SCAN+rVV10": 6.0, "r²SCAN": 5.8, "PBEsol": 7.1, "LDA": 7.0, "HSE06": 6.2}, "d31_pm_per_V": {"r²SCAN+rVV10": -2.5, "r²SCAN": -2.4, "PBEsol": -2.9, "LDA": -2.9, "HSE06": -2.5}, "d15_pm_per_V": {"r²SCAN+rVV10": -2.8, "r²SCAN": -2.7, "PBEsol": -3.3, "LDA": -3.4, "HSE06": -2.9}, "d33f_pm_per_V": {"r²SCAN+rVV10": 4.45, "r²SCAN": 4.32, "PBEsol": 5.06, "LDA": 5.03, "HSE06": 4.56}, "e31f_C_per_m2": {"r²SCAN+rVV10": -1.12, "r²SCAN": -1.07, "PBEsol": -1.22, "LDA": -1.28, "HSE06": -1.15}, "thickness_coupling_kt2_percent": {"r²SCAN+rVV10": 7.7, "r²SCAN": 7.3, "PBEsol": 8.5, "LDA": 9.0, "HSE06": 8.0}, "C33_GPa": {"r²SCAN+rVV10": 356, "r²SCAN": 356, "PBEsol": 328, "LDA": 343, "HSE06": 353}, "C11_GPa": {"r²SCAN+rVV10": 385, "r²SCAN": 384, "PBEsol": 358, "LDA": 375, "HSE06": 384}, "C12_GPa": {"r²SCAN+rVV10": 140, "r²SCAN": 137, "PBEsol": 136, "LDA": 143, "HSE06": 140}, "C13_GPa": {"r²SCAN+rVV10": 113, "r²SCAN": 110, "PBEsol": 112, "LDA": 118, "HSE06": 114}, "C44_GPa": {"r²SCAN+rVV10": 116, "r²SCAN": 116, "PBEsol": 105, "LDA": 109, "HSE06": 116}, "sound_speed_along_c_km_per_s": {"r²SCAN+rVV10": 10.24, "r²SCAN": 10.23, "PBEsol": 9.9, "LDA": 10.03, "HSE06": 10.2}, "gap_eV": {"r²SCAN+rVV10": 4.72, "r²SCAN": 4.73, "PBEsol": 3.96, "LDA": 4.26, "HSE06": 5.44}, "lattice_constants_A": {"r²SCAN+rVV10": [3.13, 4.998], "r²SCAN": [3.134, 5.005], "PBEsol": [3.139, 5.006], "LDA": [3.114, 4.966], "HSE06": [3.132, 4.994]}, "what_explains_them_in_r²SCAN+rVV10": {"c_over_a": 1.597, "mean_u": 0.3825, "least_and_most_buckling_of_a_column_A": [0.43, 0.62], "volume_per_cation_site_A3": 21.2, "density_g_per_cm3": 3.687, "by_element": {"Al": {"coordination": 4.0, "bond_A": 1.894, "bader_charge_e": 2.5, "born_charge_11_33_e": [2.54, 2.69], "shift_against_N_pm_per_MV_per_cm": 0.21, "shift_against_N_pm_per_percent_of_strain": 0.91}, "Yb": {"coordination": 4.0, "bond_A": 2.143, "bader_charge_e": 1.91, "born_charge_11_33_e": [2.91, 3.13], "shift_against_N_pm_per_MV_per_cm": 0.31, "shift_against_N_pm_per_percent_of_strain": 2.6}, "N": {"coordination": 3.9, "bond_A": 1.897, "bader_charge_e": -2.47, "born_charge_11_33_e": [-2.56, -2.71]}}, "effective_polar_frequency_11_33_per_cm": [663, 602], "ions'_part_of_the_permittivity_33": {"linear": 5.02, "between fields of ±1 MV/cm": 5.02}, "with_the_ions_clamped": {"e33_C_per_m2": -0.45, "C33_GPa": 457}, "ions'_part_of_e33_C_per_m2": {"linear": 2.03, "between strains of ±0.5%": 2.03}}}}, "changes": {"from": "AlN, stress-free", "the wurtzite phase's static permittivity along c": {"r²SCAN+rVV10": 0.36, "r²SCAN": 0.36, "PBEsol": 0.37, "LDA": 0.37, "HSE06": 0.36, "methods_agree_on_the_sign": "yes"}, "the wurtzite phase's e33, in C/m²": {"r²SCAN+rVV10": 0.08, "r²SCAN": 0.08, "PBEsol": 0.07, "LDA": 0.08, "HSE06": 0.08, "methods_agree_on_the_sign": "yes"}, "the wurtzite phase's d33 with its plane clamped, in pm/V": {"r²SCAN+rVV10": 0.53, "r²SCAN": 0.51, "PBEsol": 0.58, "LDA": 0.6, "HSE06": 0.54, "methods_agree_on_the_sign": "yes"}, "the wurtzite phase's thickness coupling kt², in %": {"r²SCAN+rVV10": 0.9, "r²SCAN": 0.9, "PBEsol": 0.9, "LDA": 1.1, "HSE06": 0.9, "methods_agree_on_the_sign": "yes"}, "the wurtzite phase's C33, in GPa": {"r²SCAN+rVV10": -28, "r²SCAN": -28, "PBEsol": -26, "LDA": -28, "HSE06": -28, "methods_agree_on_the_sign": "yes"}}, "r²SCAN+rVV10_structure_of_the_wurtzite_phase": {"cell_A": [[9.39, 0.0, 0.0], [0.0, 10.843, 0.0], [0.0, 0.0, 9.995]], "fractional_positions": {"Al": "0.9996 0.0016 0.0001; 0.1650 0.2519 0.9998; 0.0022 0.1673 0.2504; 0.1656 0.4189 0.2500; 0.9968 0.9988 0.5001; 0.1650 0.2570 0.5000; 0.0007 0.1667 0.7492; 0.1666 0.4176 0.7500; 0.9996 0.4998 0.9998; 0.1663 0.7477 0.0006; 0.0029 0.6673 0.2501; 0.1612 0.9137 0.2452; 0.9973 0.4996 0.5001; 0.1621 0.7459 0.4996; 0.0009 0.6657 0.7504; 0.1653 0.9155 0.7558; 0.3325 0.0010 0.0022; 0.5007 0.2501 0.0002; 0.3309 0.1733 0.2462; 0.4994 0.4117 0.2497; 0.5015 0.2556 0.4997; 0.3327 0.1685 0.7554; 0.4984 0.4159 0.7505; 0.3332 0.4998 0.0001; 0.4951 0.7511 0.9954; 0.3293 0.6677 0.2500; 0.5006 0.9179 0.2447; 0.3337 0.5009 0.4991; 0.5034 0.7465 0.5065; 0.3318 0.6660 0.7496; 0.5010 0.9177 0.7561; 0.6682 0.0011 0.0000; 0.8342 0.2487 0.0001; 0.6667 0.1658 0.2494; 0.8346 0.4103 0.2494; 0.6706 0.9980 0.4991; 0.8334 0.2481 0.4998; 0.6664 0.1666 0.7494; 0.8350 0.4145 0.7509; 0.6671 0.4942 0.9958; 0.8385 0.7531 0.9960; 0.8381 0.9212 0.2498; 0.6692 0.4972 0.5072; 0.8352 0.7508 0.5062; 0.6676 0.6660 0.7519; 0.8338 0.9183 0.7502", "Yb": "0.3333 0.0010 0.4925; 0.6668 0.6664 0.2458", "N": "0.0014 0.0044 0.1890; 0.1640 0.2540 0.1892; 0.0019 0.1664 0.4418; 0.1643 0.4217 0.4405; 0.0014 0.0000 0.6911; 0.1671 0.2510 0.6912; 0.0007 0.1670 0.9394; 0.1664 0.4177 0.9406; 0.9978 0.5004 0.1909; 0.1661 0.7473 0.1895; 0.9962 0.6638 0.4414; 0.1462 0.9052 0.4325; 0.9994 0.4995 0.6906; 0.1662 0.7502 0.6906; 0.0012 0.6652 0.9391; 0.1655 0.9153 0.9462; 0.3302 0.0034 0.1984; 0.5003 0.2473 0.1893; 0.3327 0.1904 0.4331; 0.5030 0.4208 0.4412; 0.3326 0.0004 0.7096; 0.4993 0.2496 0.6909; 0.3323 0.1684 0.9454; 0.4976 0.4156 0.9395; 0.3343 0.4999 0.1918; 0.4790 0.7587 0.1807; 0.3341 0.6679 0.4421; 0.5208 0.9038 0.4320; 0.3333 0.4999 0.6897; 0.4992 0.7510 0.6971; 0.3312 0.6650 0.9383; 0.5010 0.9188 0.9446; 0.6687 0.0002 0.1895; 0.8353 0.2456 0.1910; 0.6653 0.1658 0.4411; 0.8329 0.4140 0.4412; 0.6660 0.9999 0.6905; 0.8335 0.2486 0.6901; 0.6668 0.1672 0.9401; 0.8359 0.4143 0.9398; 0.6673 0.4782 0.1825; 0.8538 0.7617 0.1830; 0.6703 0.6630 0.4629; 0.8339 0.9161 0.4413; 0.6673 0.4975 0.6973; 0.8350 0.7511 0.6964; 0.6674 0.6662 0.9473; 0.8338 0.9194 0.9389"}}, "run_times": ["one phase's search with PET-MAD, and its r²SCAN+rVV10 relaxations in our DFT code (96 atoms): 138 s on 4 vCPUs (AMD EPYC).", "one phase's search with PET-MAD, and its r²SCAN+rVV10 relaxations in our DFT code (96 atoms): 183 s on 8 vCPUs (AMD EPYC).", "r²SCAN+rVV10 relaxations and responses to fields and strains, for 1 phase, in our DFT code (96 atoms): 821 s on 8 vCPUs (AMD EPYC).", "the phases relaxed again in r²SCAN, in our DFT code, with steps from PET-MAD (96 atoms): 51 s on 4 vCPUs (AMD EPYC).", "r²SCAN relaxations and responses to fields and strains, for 1 phase, in our DFT code (96 atoms): 618 s on 8 vCPUs (AMD EPYC).", "the phases relaxed again in PBEsol, in our DFT code, with steps from PET-MAD (96 atoms): 37 s on 4 vCPUs (AMD EPYC).", "PBEsol relaxations and responses to fields and strains, for 1 phase, in our DFT code (96 atoms): 356 s on 8 vCPUs (AMD EPYC).", "the phases relaxed again in LDA, in our DFT code, with steps from PET-MAD (96 atoms): 30 s on 4 vCPUs (AMD EPYC).", "LDA relaxations and responses to fields and strains, for 1 phase, in our DFT code (96 atoms): 331 s on 8 vCPUs (AMD EPYC).", "HSE06 relaxations and responses to fields and strains, for 1 phase, in our DFT code (96 atoms): 130 s on one H200."]}